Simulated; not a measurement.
{"formula": "TiSnSe4", "space_group": "C2/m", "property": "relaxed structure and formation energy", "method": {"name": "r²SCAN+rVV10", "program": "dft", "known_error": "On layered crystals in our tests, it missed measured formation enthalpies by 0.08 eV per atom and volumes by 1.9% on average. Its competing phases and elements may have used any of our builds. Put on one zero, their energies agreed within 0.13 meV per atom in nine of ten, but about one magnetic run in fifty ended in another state."}, "notes": ["A learned potential took the relaxation's first steps, and DFT finished it. No distortion of lower symmetry was looked for, except any that an order of spins or orbitals brings, so the crystal may be unstable against one.", "The values with spin–orbit coupling rest on a further run, with no atom moved. All the others leave it out.", "The hull is built from a list of measured and predicted phases of these elements, in the same method. Most of those were relaxed by a learned potential and then loosely by DFT, which in a few left the potential's cell as it was.", "In our tests the cohesive energies of 22 transition metals missed by 0.4 eV per atom on average, and a compound carries its elements' errors in proportion.", "The states at the Fermi level are averaged over about 0.1 eV.", "A label such as Se1 counts that element's sites, in the structure's order.", "The formation energy is relative to ω-Ti (lower in r²SCAN+rVV10 than its usual form), grey Sn and trigonal Se.", "Our list of phases has no other structure of this formula, so none was compared."], "structure": {"cell": {"a": 13.681, "b": 3.685, "c": 6.552, "beta": 117.75}, "sites": [["Ti", "2a", 0, 0, 0], ["Sn", "2d", 0, 0.5, 0.5], ["Se", "4i", 0.1273, 0, 0.443], ["Se", "4i", 0.3755, 0, 0.0309]], "relaxed_in": "r²SCAN+rVV10", "before_relaxation": {"source": "a calculated one from the Alexandria database", "space_group": "C2/m", "cell": {"a": 15.099, "b": 3.635, "c": 6.65, "beta": 115.69}, "sites": [["Ti", "2a", 0, 0, 0], ["Sn", "2d", 0, 0.5, 0.5], ["Se", "4i", 0.1162, 0, 0.4231], ["Se", "4i", 0.3865, 0, 0.0415]]}}, "values": {"formation_energy_eV_per_atom": -0.807, "energy_above_hull_meV_per_atom": 66, "cohesive_energy_eV_per_atom": 4.01, "band_gap_eV": 0.0, "states_at_fermi_level_per_eV_per_atom": 0.25, "unenhanced_sommerfeld_coefficient_mJ_per_K2_per_mol_of_atoms": 0.59, "density_g_per_cm3": 5.48, "volume_Å3_per_atom": 24.36, "magnetic_order": "none", "formation_energy_with_spin_orbit_eV_per_atom": -0.806, "band_gap_with_spin_orbit_eV": 0.0, "states_at_fermi_level_with_spin_orbit_per_eV_per_atom": 0.25, "dimensions_of_bonding": 2, "is_polar": false, "nearest_neighbours_Å": {"Ti–Se": 2.58, "Sn–Se": 2.68}, "neighbours": {"Ti": "6 Se (4 at 2.58 and 2 at 2.60 Å) [TiSe₆ octahedron]", "Sn": "6 Se (4 at 2.68 and 2 at 2.73 Å) [SnSe₆ octahedron, angles 87 to 93°]", "Se1": "1 Ti at 2.60 Å and 2 Sn at 2.68 Å", "Se2": "2 Ti at 2.58 Å and 1 Sn at 2.73 Å"}, "shortest_distances_of_other_pairs_Å": {"Ti–Ti": 3.69, "Sn–Sn": 3.69, "Ti–Sn": 3.76}, "lowest_mixture_of_other_formulas": [{"formula": "SnSe2", "space_group": "P-3m1", "share_of_atoms": 0.5, "formation_energy_eV_per_atom": -0.443, "structure_is_from": "the Materials Project"}, {"formula": "TiSe2", "space_group": "P-3m1", "share_of_atoms": 0.5, "formation_energy_eV_per_atom": -1.304, "structure_is_from": "the Materials Project"}], "energy_above_that_mixture_meV_per_atom": 66}, "notes_on_the_results": {"notes": ["Through its 6 Se, Ti shares edges with 2 Ti and 4 Sn. Through its 6 Se, Sn shares edges with 4 Ti and 2 Sn.", "The strongest bonds, judged by their lengths, form layers, and the shortest contact between those is Se–Se at 3.59 Å.", "No lower state came from starting with parallel spins.", "It has no gap, as the valence and conduction bands overlap, by at least 0.68 eV.", "With spin–orbit coupling it has no gap, as the valence and conduction bands overlap by at least 0.70 eV. Without it there is none, as they overlap by at least 0.68 eV. The two overlaps come from different k-points, so a change in them needn't all be the coupling's."]}, "run_times": {"relaxation_and_ground_state": ["The learned potential PET-MAD, first guess at the structure, which DFT may not use (6 atoms): 13 s on 4 vCPUs (AMD EPYC).", "r²SCAN+rVV10 single point, 2 runs (6 atoms): 8 s (240 k-points, light settings) and 10 s (60 k-points, spin-polarised) on 4 vCPUs (AMD EPYC).", "r²SCAN+rVV10 single point, 2 runs (6 atoms, 240 k-points, spin-polarised, light settings): 8 s each on 16 vCPUs (AMD EPYC).", "r²SCAN+rVV10 relaxation, 2 runs (6 atoms): 18 s (648 k-points, 6 steps) and 22 s (240 k-points, 10 steps) on 16 vCPUs (AMD EPYC).", "r²SCAN+rVV10 single point with band energies, 2 runs (6 atoms, 288 k-points): 10 s (bands at 433 k-points) and 29 s (bands at 1,587 k-points) on 16 vCPUs (AMD EPYC).", "r²SCAN+rVV10 single point with band energies, 2 runs (6 atoms, 288 k-points): 12 s (bands at 20 k-points) and 13 s (bands at 15 k-points) on 4 vCPUs (AMD EPYC).", "r²SCAN+rVV10 single point with density of states (6 atoms, 135 k-points, 1,080-point k-mesh for the density of states): 8 s on 16 vCPUs (AMD EPYC).", "r²SCAN+rVV10+SOC single point with density of states (6 atoms, 135 k-points, 1,080-point k-mesh for the density of states): 23 s on 16 vCPUs (AMD EPYC).", "r²SCAN+rVV10+SOC single point with band energies (6 atoms, 135 k-points, bands at 13 k-points): 8 s on 16 vCPUs (AMD EPYC).", "Together these used 39 vCPU-minutes."]}}